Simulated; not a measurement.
{"formula": "CsRb4F5", "space_group": "C2/m", "property": "band gap", "method": {"name": "HSE06, without phonons or spin–orbit coupling, but for the values that name the coupling", "program": "dft"}, "notes": ["Coordinates of k are in the reciprocal axes of the conventional cell."], "values": {"band_gap_eV": 7.51, "gap_type": "indirect", "valence_top_at": "zone-boundary point k = (0.5, 0.5, 0)", "conduction_bottom_at": "Γ", "least_direct_gap_eV": 7.67, "least_direct_gap_at": "Γ", "band_gap_with_spin_orbit_eV": 7.49}, "structure": {"cell": {"a": 13.393, "b": 4.039, "c": 9.899, "beta": 119.49}, "sites": [["Cs", "2a", 0, 0, 0], ["Rb", "4i", 0.2008, 0, 0.7958], ["Rb", "4i", 0.4012, 0, 0.5979], ["F", "2c", 0, 0, 0.5], ["F", "4i", 0.2034, 0, 0.3097], ["F", "4i", 0.3931, 0, 0.1068]], "relaxed_in": "r²SCAN", "starting_structure": "a calculated one from the Alexandria database"}, "ground_state": {"method": "r²SCAN", "program": "dft", "energy_above_hull_meV_per_atom": 5, "band_gap_eV": 6.29, "magnetic_order": "none"}, "notes_on_the_results": {"notes": ["The gap with spin–orbit coupling is HSE06's, less the 0.02 eV that the coupling takes from the gap in r²SCAN on this structure."], "on_the_method": {"known_error": "In our tests on 19 halides to which it gave over 6 eV, HSE06 was 2 eV narrower than the measured gap on average."}}, "run_times": {"this_property": ["HSE06 single point with band energies (10 atoms, 24 k-points, bands at 1 k-point): 8 s on 16 vCPUs (AMD EPYC).", "r²SCAN+SOC single point with band energies (10 atoms, 48 k-points, with a search for the band edges over many further k-points): 8 s on 16 vCPUs (AMD EPYC).", "Together these used 4.3 vCPU-minutes.", "Of these, the runs added for a study of the band edges with spin–orbit coupling (methods run: r²SCAN+SOC) used 2.1 vCPU-minutes.", "A calculation may also rest on runs that weren't added for it."]}}